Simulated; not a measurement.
{"formula": "YFe2In", "space_group": "Pmma", "property": "plasma frequency and Fermi velocity", "method": {"name": "r²SCAN", "program": "The DFT code and BoltzTraP2 26.3.1", "known_error": "In our tests on 28 metals, its plasma frequencies missed the measured ones by 13% in the median and were mostly too high, most of all in the magnets Fe and FeSn, at 1.7 and 2.6 times the measured."}, "notes": ["BoltzTraP2 interpolated the bands from 1560 irreducible k-points. The sums over the Fermi surface are at 300 K, without spin–orbit coupling. The plasma frequency is Drude's, unscreened. All electrons are taken to have one mean free path λ, which isn't calculated. Correlations that make electrons heavier are left out.", "These are the figures of the magnetic order that is given, and can change much with that order.", "The remaining notes are on the crystal's structure and ground state.", "r²SCAN puts the magnetic metals Cr, Fe and Co too low in energy beside many of their compounds, so one that has been made can seem unstable, most of all where that element is among its competing phases.", "r²SCAN can give a metal moments that are too large, or that the real one lacks, and can choose the wrong order."], "caution": "The crystal's structure or ground state is in some doubt; see the notes after the results.", "values": {"plasma_frequency_eV": 3.44, "rms_fermi_velocity_1e5_m_per_s": 3.77, "resistivity_times_mean_free_path_1e-16_ohm_m2": 18.0, "lowest_plasma_frequency_eV": 3.19, "highest_plasma_frequency_eV": 3.84, "resistivity_times_mean_free_path_along_best_axis_1e-16_ohm_m2": 15.8, "resistivity_times_mean_free_path_along_worst_axis_1e-16_ohm_m2": 19.9, "spin_polarisation_of_current_percent": 49}, "structure": {"cell": {"a": 5.081, "b": 4.051, "c": 7.317}, "sites": [["Y", "2e", 0.25, 0, 0.2988], ["Fe", "2b", 0, 0.5, 0], ["Fe", "2e", 0.25, 0, 0.9157], ["In", "2f", 0.25, 0.5, 0.6563]], "relaxed_in": "r²SCAN", "starting_structure": "a calculated one from the Open Quantum Materials Database"}, "ground_state": {"method": "r²SCAN", "program": "dft", "energy_above_hull_meV_per_atom": 82, "magnetic_order": "ferromagnetic", "kind_of_order_is_decided_in_this_method": false}, "notes_on_the_results": {"notes": ["The plasma frequency is 3.84 eV along b, 3.24 along c and 3.19 along a, with a root mean square of 3.44.", "The resistivity times λ is 15.8 × 10⁻¹⁶ Ω m² along b, 18.9 along a and 19.9 along c, with a harmonic mean of 18.0.", "The mean plasma frequency is 2.97 eV for the majority spin and 1.73 eV for the minority spin, which add in squares. In these sums the two spins have 0.23 and 0.36 states per eV and atom, with root-mean-square velocities of 5.22 and 2.43 × 10⁵ m/s. With one relaxation time, the current's spin polarisation is 49%, in favour of the majority spin.", "The remaining notes are on the crystal's structure and ground state.", "The magnetic order is undecided, since the lowest states are too close to rank with confidence."]}, "run_times": {"this_property": ["r²SCAN single point with band energies, 9 runs (8 atoms, 560 k-points, spin-polarised): from 16 s (bands at 96 k-points) to 30 s (bands at 320 k-points) on 16 vCPUs (AMD EPYC), summing to 3.7 min.", "BoltzTraP2, band interpolation and Boltzmann transport, 4 runs (8 atoms): from 7 s (11 bands, 96 irreducible k-points) to 18 s (13 bands, 1,560 irreducible k-points) on 4 vCPUs (AMD EPYC), summing to 43 s.", "Together these used 62 vCPU-minutes."]}}